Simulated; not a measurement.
{"formula": "Hf2GeSb", "space_group": "R3m", "property": "electric field gradients and quadrupole couplings", "method": {"name": "r²SCAN", "program": "dft", "known_error": "In our tests on 74 crystals, 83 quadrupole couplings of various elements lay typically 10% from the measured ones, and within 25% four times in five, though small ones can be far off."}, "notes": ["The gradients are for atoms at rest. Vzz is the tensor's principal value of largest size. A coupling is the size of eQVzz/h, for the isotope's tabulated quadrupole moment Q (Stone, IAEA, INDC(NDS)-0833, 2021). A site's number counts its element's sites in the structure's order.", "Spin–orbit coupling is left out, which can move the gradients at and beside Hf and Sb. In our tests it moved some heavy elements' by next to nothing, and Bi's in Bi₂Se₃ by over half."], "caution": "Some of these results are doubtful; see the notes after them.", "values": {"sites": {"Hf1": {"Vzz_1e21_V_per_m2": -10.1, "asymmetry": 0.0, "isotope": "177Hf", "quadrupole_coupling_size_MHz": 824, "highest_NQR_line_MHz": 177}, "Hf2": {"Vzz_1e21_V_per_m2": -2.64, "asymmetry": 0.0, "isotope": "177Hf", "quadrupole_coupling_size_MHz": 215, "highest_NQR_line_MHz": 46.2}, "Ge": {"Vzz_1e21_V_per_m2": 4.0, "asymmetry": 0.0, "isotope": "73Ge", "quadrupole_coupling_size_MHz": 18.9, "highest_NQR_line_MHz": 3.16}, "Sb": {"Vzz_1e21_V_per_m2": 2.1, "asymmetry": 0.0, "Vzz_axis": "along c", "isotope": "121Sb", "quadrupole_coupling_size_MHz": 27.6, "highest_NQR_line_MHz": 8.28}}}, "structure": {"cell": {"a": 3.909, "c": 20.014}, "sites": [["Hf", "3a", 0, 0, 0], ["Hf", "3a", 0, 0, 0.1877], ["Ge", "3a", 0, 0, 0.591], ["Sb", "3a", 0, 0, 0.7603]], "relaxed_in": "r²SCAN", "starting_structure": "a calculated one from the Alexandria database"}, "ground_state": {"method": "r²SCAN", "program": "dft", "energy_above_hull_meV_per_atom": 87, "magnetic_order": "none"}, "notes_on_the_results": {"notes": ["By Löwdin's projections, Sb's p orbital along the axis of Vzz holds 1.23 electrons, and the two across it 1.24 each on average. These counts move charge from anions to cations, so they compare only between sites with like neighbours, and to about 0.03 electron. In our tests an imbalance of under 0.2 electron followed the gradient poorly.", "At Hf1, Hf2 and Ge, a coarser mesh of k-points may change the gradient by up to a quarter, or by 0.04 × 10²¹ V/m² where it is small.", "The remaining notes are on the crystal's structure and ground state.", "The crystal lies 87 meV per atom above another structure of this formula, one built by analogy with a form of Hf₂SbP, in space group P6_3/mmc."]}, "run_times": {"this_property": ["r²SCAN single point with electric field gradients (4 atoms, 13,500 k-points): 2.2 min on 16 vCPUs (Intel Xeon).", "r²SCAN single point with electric field gradients (4 atoms, 4,624 k-points): 72 s on 4 vCPUs (Intel Xeon).", "r²SCAN single point (4 atoms, 2,916 k-points): 67 s on 4 vCPUs (Intel Xeon).", "Together these used 45 vCPU-minutes."]}}